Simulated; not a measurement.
{"formula": "Ba2RhIrSn4", "space_group": "Amm2", "property": "Mössbauer parameters", "of": {"nucleus": "193Ir"}, "method": {"name": "r²SCAN", "program": "dft", "known_error": "These runs use's own PAW data, which differ from the ground state's."}, "notes": ["Spin–orbit coupling is left out, which can move the gradients at and beside Ir and Sn. In our tests it moved some heavy elements' by next to nothing, and Bi's in Bi₂Se₃ by over half.", "Where the asymmetry is near 1, the signs and Vzz's axis say little."], "structure": {"cell": {"a": 7.699, "b": 4.391, "c": 12.701}, "sites": [["Ba", "2a", 0, 0, 0], ["Ba", "2b", 0.5, 0, 0.104], ["Rh", "2a", 0, 0, 0.2695], ["Ir", "2b", 0.5, 0, 0.8341], ["Sn", "4c", 0.1976, 0, 0.7188], ["Sn", "4c", 0.3012, 0, 0.3831]], "relaxed_in": "r²SCAN", "starting_structure": "a calculated one from the Open Quantum Materials Database"}, "values": {"sites": {"Ir": {"isomer_shift_mm_per_s": -0.25, "quadrupole_splitting_mm_per_s": -2.01, "Vzz_1e21_V_per_m2": -11.4, "asymmetry": 0.95, "Vzz_axis": "along b"}}}, "ground_state": {"method": "r²SCAN", "program": "dft", "energy_above_hull_meV_per_atom": 2, "magnetic_order": "none"}, "notes_on_the_results": {"notes": ["The parameters are for atoms at rest. Velocities are for the γ ray of 73 keV. The splitting has the sign of eQVzz, for the ground level's tabulated quadrupole moment Q of +751 mb (Stone, IAEA, INDC(NDS)-0833, 2021).", "By Löwdin's projections in the DFT code, Ir's d orbitals hold 8.24 electrons, and dxy + dx²−y² − (dxz + dyz)/2 − dz² is +0.02, with z along the axis of Vzz. These counts move charge from anions to cations, so they compare only between sites with like neighbours, and to about 0.03 electron. A positive imbalance makes Vzz more positive, but uneven p orbitals, which aren't counted, often outweigh it.", "The isomer shift is against Ir metal, from the density at the nucleus by a straight line that is fitted to the measured shifts of 7 sites. So few sites make the known error itself unsure, and five of them are complex ions, which we calculated in salts of our own choice."]}, "run_times": {"this_property": ["r²SCAN single point with electric field gradients (8 atoms, 1,920 k-points): 3.6 min on 4 vCPUs (Intel Xeon).", "r²SCAN single point with electric field gradients on a coarser k-mesh as a check (8 atoms, 900 k-points): 2.1 min on 4 vCPUs (Intel Xeon).", "r²SCAN single point (8 atoms, 432 k-points): 52 s on 4 vCPUs (AMD EPYC).", "Together these used 26 vCPU-minutes."]}}